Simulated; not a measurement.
{"formula": "HfCrB4", "space_group": "Pbam", "property": "Bader charges", "method": {"name": "r²SCAN, with Bader's analysis of the density", "program": "our DFT code", "known_error": "In our tests on over 100 crystals, our DFT code's and VASP's mean charges of an element differed by 0.01 e in the median, and by about 0.3 e at most, in perchlorates, where our DFT code's match a calculation with all the electrons."}, "notes": ["Sites are numbered by element in the order of the structure's list, and are given only where an element's atoms differ by 0.05 e or more.", "A Bader charge is not an oxidation state: in a salt it's usually smaller, and in an alloy it also counts how the atoms share the space.", "Our own script averages the atoms' charges, and gives any maximum of the density on a bond between two like atoms of a non-metal or metalloid to those atoms.", "Electrons between the atoms, as in an electride, count as an atom's unless the density has a maximum there.", "The values leave out spin–orbit coupling.", "The remaining notes are on the crystal's structure and ground state.", "r²SCAN puts the magnetic metals Cr, Fe and Co too low in energy beside many of their compounds, so one that has been made can seem unstable, most of all where that element is among its competing phases.", "r²SCAN can give a metal moments that are too large, or that the real one lacks, and can choose the wrong order."], "caution": "The crystal's structure or ground state is in some doubt; see the notes after the results.", "values": {"mean_charges_e": {"Hf": 1.9, "Cr": 0.85, "B": -0.69}, "charges_of_unlike_sites_e": {"B1": -0.67, "B2": -0.75, "B3": -0.64, "B4": -0.7}, "mean_basin_volumes_Å3": {"Hf": 11.4, "Cr": 8.7, "B": 8.3}}, "structure": {"cell": {"a": 5.801, "b": 11.215, "c": 3.278}, "sites": [["Hf", "4g", 0.128, 0.1496, 0], ["Cr", "4g", 0.1324, 0.4123, 0], ["B", "4h", 0.0235, 0.6941, 0.5], ["B", "4h", 0.1157, 0.548, 0.5], ["B", "4h", 0.1325, 0.968, 0.5], ["B", "4h", 0.2086, 0.813, 0.5]], "relaxed_in": "r²SCAN", "starting_structure": "a calculated one from the Alexandria database"}, "ground_state": {"method": "r²SCAN", "program": "our DFT code", "energy_above_hull_meV_per_atom": 24, "magnetic_order": "ferromagnetic", "kind_of_order_is_decided_in_this_method": false}, "notes_on_the_results": {"notes": ["The remaining notes are on the crystal's structure and ground state.", "The magnetic order is undecided, since the lowest states are too close to rank with confidence."]}, "run_times": {"this_property": ["Our DFT code, r²SCAN single point with Bader charges (24 atoms, 512 k-points, spin-polarised): 2.2 min on 16 vCPUs (Intel Xeon)."]}}